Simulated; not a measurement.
{"formula": "Dy2ZnS4", "space_group": "Pnma", "property": "point defect", "of": {"defect": "Al on Zn's site"}, "method": {"name": "r²SCAN supercell at one k-point, searched from several starting structures in PBEsol, corrected for its size, and set against HSE06's band edges", "program": "VASP 6.6.1, with our DFT code for the band edges and the permittivity, and pydefect 0.10.1 for the correction"}, "notes": ["Charges from +1 to −1 were calculated, in a supercell of 56 atoms whose images lie 10.1 Å apart. There, at one mean-value k-point, away from Γ, VASP relaxed eleven defect structures with PBEsol, and then, with r²SCAN, the best at each charge that the defect held. A relaxation stops, often at its first step in the second functional, once it is predicted to gain under 4 meV more in the first or 8 meV in the second, and that gain is counted. One that runs out of steps may have up to 50 meV left. The size correction (after Kumagai and Oba) uses a static permittivity of 12.2 to 14.8 by axis.", "Aligned by the mean electrostatic potential, HSE06's valence-band top lies 0.38 eV below r²SCAN's, and its conduction-band bottom 0.19 eV above r²SCAN's, whose gap is 2.75 eV with the supercell's settings. The 4f electrons of Dy are held in the core, so any band edge, level or trapping that they would bring is left out. Unless it is said below, a deep level stays put while those edges move, so its depth changes by that edge's shift.", "The remaining notes are on the crystal's structure and ground state.", "Dy is calculated as trivalent, with its 4f electrons held in the core, so their moment and levels are left out. Its PAW file is pslibrary's, regenerated with an added f projector that was set by agreement with VASP.", "The gap in r²SCAN is usually too narrow, but the 4f levels that are left out, above all Pr's and Tb's, can really lie inside a wide gap, and make the real one narrower still."], "caution": "Some of these results are doubtful; see the notes after them.", "values": {"host_band_gap_eV": 3.32, "stable_charges": [1, 0], "further_charges_may_be_stable": true, "transition_levels": [{"charges": "+1/0", "above_valence_band_eV": null, "below_conduction_band_eV": null}], "formation_energy_with_fermi_level_at_valence_band_top_eV": {"+1": -2.38, "0": null, "-1": 4.37}, "formation_energy_with_fermi_level_in_mid_gap_eV": -0.72, "growth_for_these_energies": {"favours_the_defect": "most", "chemical_potentials_from_elements_at_0_K_eV": {"Al": -0.34, "Zn": 0.0}, "in_equilibrium_with": ["the phases into which the crystal would decompose, in its place", "elemental Zn", "solid ZnS from the Materials Project", "solid Dy₂S₃ (structure by analogy)", "solid Dy₃AlS₆ (structure by analogy)"]}}, "structure": {"cell": {"a": 13.49, "b": 7.879, "c": 6.301}, "sites": [["Dy", "4a", 0, 0, 0], ["Dy", "4c", 0.2336, 0.25, 0.4939], ["Zn", "4c", 0.4081, 0.25, 0.911], ["S", "4c", 0.069, 0.25, 0.7419], ["S", "4c", 0.4098, 0.25, 0.2731], ["S", "8d", 0.1681, 0.5154, 0.2454]], "relaxed_in": "r²SCAN", "starting_structure": "a calculated one from the Materials Project"}, "ground_state": {"method": "r²SCAN", "program": "our DFT code", "energy_above_hull_meV_per_atom": 19, "magnetic_order_without_4f_moments": "none"}, "notes_on_the_results": {"notes": ["The level (+1/0) isn't settled: at a charge of 0, the search for a trapped electron found only one that has at most a quarter of its orbital on any one atom, and whose depth this method can't give. It isn't known whether the defect can turn negative.", "At a charge of +1, it has 4 S at 2.24 to 2.29 Å, where Zn had 4 S at 2.28 to 2.38 Å.", "At a charge of −1 it or the atoms near it can rearrange, but the best such structure that was found misses being stable by 0.15 eV where it comes nearest: it has 3 S at 2.39 Å, where Zn had 4 S at 2.28 to 2.38 Å (of which 1 S is now 4.07 Å away), and lies 1.5 Å off the site.", "These energies put the crystal 19 meV per atom above its competing phases of other formulas, which is within the functional's error, so it is taken as level with them, which narrows the chemical potentials' range or fixes them.", "At a charge of −1 the extra electrons spread widely from each of the search's usual starting structures that settled in PBEsol, whose conduction band lies too low. So four distorted starting structures were relaxed again at a k-point where that band lies 0.20 eV higher. The lowest structure that kept those electrons localised was relaxed in r²SCAN at the usual k-point, and kept them there too.", "These further numbers aren't settled. A state at a charge of 0 isn't counted, since a carrier might trap itself more deeply. If it is counted, then by r²SCAN's own states, at +1, 0 and −1, (+1/0) lies 0.11 eV below the conduction-band bottom. At a charge of 0 the search for a trapped electron found one that is bound by 0.19 eV, but only 22% of it lies on its leading atom. The distortion that traps the electron costs 0.49 eV, so that its light would peak at 2.64 eV.", "These numbers aren't settled, and are only for information. With the Fermi level at the valence-band top, the formation energy came out at 0.89 eV or less at a charge of 0. A bound isn't a run's energy, but that of the next charge with a weakly bound carrier added.", "With the Fermi level less than 2.38 eV above the valence-band top its energy is below zero, so it would form until it had pushed the Fermi level back.", "Only the nearest neighbours are listed, so longer bonds may be left out. HSE06 often makes so wide a gap too narrow, by a few tenths of an eV or, in the widest, by over 2 eV, so levels may lie further from one edge or both than is given, and one just inside the true gap may be missed. The edges' error also passes into the formation energies of charged states, and of those with a shallow or localised carrier.", "The remaining notes are on the crystal's structure and ground state.", "Learned potentials relaxed some other structures of this formula and put them higher, and DFT didn't calculate them, so one may still be lower."], "on_the_method": {"known_error": "Twenty donors' levels were 0.15 eV from measured ones on average, but the seven deeper than 0.1 eV were 0.4 off and the worst 1.4; formation energies were 0.5 eV off for Schottky and Frenkel pairs, nearly all in halides, and a like calculation of neutral oxygen vacancies was 0.8 eV off."}}, "run_times": {"this_property": ["Our DFT code, r²SCAN single point (28 atoms, 18 k-points): 33 s on 4 vCPUs (Intel Xeon).", "Our DFT code, HSE06 single point (28 atoms, 18 k-points): 2.7 min on 32 vCPUs (Intel Xeon).", "Our DFT code, r²SCAN single point with band energies (28 atoms, 32 k-points, bands at 4 k-points): 10 s on 16 vCPUs (AMD EPYC).", "Our DFT code, r²SCAN DFPT Γ-point phonons, permittivity and Born charges with their ground state (28 atoms, 24 k-points, 192-point k-mesh for the field's response in a reduced basis): 13 min on 16 vCPUs (AMD EPYC).", "pydefect, finite-size charge corrections, 15 runs: 2 to 3 s each on 4 vCPUs (AMD EPYC), summing to 44 s.", "Its runs, timed or not, include those on the perfect crystal, and any on an element, but not those behind its hull of competing phases."]}}